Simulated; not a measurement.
{"title": "Selective deposition: binding and first reactions of RuO₄ [ruthenium tetroxide] on amorphous Ta₂O₅ with 4.7 OH per nm²", "notation": "A star marks what is bound to the surface.", "series": [{"series": "Selective deposition: RuO₄ [ruthenium tetroxide] on each surface", "what_changes": "the surface"}, {"series": "Selective deposition: each precursor on amorphous Ta₂O₅ with 4.7 OH per nm²", "what_changes": "the precursor"}], "method": {"slab": "The slab was cut from a glass that the learned potential PET-MAD-S 1.6 quenched from the melt, and that r²SCAN+rVV10 relaxed to zero stress. Its lower part is held, and carries three split water molecules. That potential placed the water, and annealed the slab, and r²SCAN+rVV10 then chose among several forms. For this record DFT relaxed all but the 49 held atoms of the slab's 102 (Ta₂₄H₁₂O₆₆), in a periodic cell of 11.13 by 11.42 Å at 92° (1.27 nm²) that is 30 Å high.", "dft": "Plane-wave PAW DFT, with a cutoff of 540 eV (around which the plane waves fade out), the Γ point alone, Gaussian smearing of 0.01 eV and a dipole correction. Each gas is one molecule in a box, at the same cutoff. Structures were converged on r²SCAN+rVV10's own forces, to 0.03 eV/Å unless a doubt says otherwise, by our optimiser, in which a learned potential only chooses the next point. Each energy is then a single point with a search for lower electronic states, magnetic ones included. The values in HSE06-D3(BJ), optB88-vdW and rev-vdW-DF2 are such single points on r²SCAN+rVV10's structures, and not those methods' own minima or saddles. ωB97M-V was run only where r²SCAN+rVV10 gives the slab a gap of over 1.2 eV in all the states concerned.", "search_for_poses": "Poses of the whole molecule were proposed by the learned potential PET-MAD-S 1.6.0 and another learned potential, from 208 starts and by brief heating. DFT relaxed 7 of the lowest. The bound state is the lowest that stayed whole, of those and of the reactions' own starts, and a lower one may exist.", "search_for_reactions": "The sorts of reaction were chosen by rule, from the molecule's groups and the face's sites. Each was searched with the potential PET-MAD (PET-MAD-S 1.6, learned from r²SCAN without spin), with D3(BJ) added, from many docked starts at a few sites of each kind and from the lowest poses, by climbing from half-made bonds and by driving them. A second search with a learned potential proposed further paths. DFT followed the likeliest paths of the likeliest sorts, going by their tops and by how firmly their products are held. A product is its own path's, and a lower one may lie at another site. A saddle has a negative curvature in DFT, and was followed down on both sides. No barrier was searched for between the gas, the bound state and a path's own start. A lower path, or another reaction altogether, may exist.", "warnings": "The optimiser's points go through the program's interface for dynamics, which can warn of a trajectory's energy whenever the search jumps to an unrelated structure. A real change of electronic state at a given structure shows against its single point, and is then listed as a doubt.", "states": "All of these are r²SCAN+rVV10's, unless a key names another method. An atom's number is its place in the cell, and a bonded neighbour is any atom within about 1.3 times the sum of the covalent radii, which at a saddle can be a mere contact. Energies count from the surface before the step, with any arriving gas far away. An imaginary wavenumber is from DFT's curvature along a direction that the optimiser's model gave, so its size is a lower limit. A slab's gap and edges are those of the whole thin slab at its k-points, surface states and underside included, so they aren't the material's own. Where a molecule has no bound empty level, its LUMO is a state of its box. The dipole is the whole cell's, and is positive where its positive end is on top. Lists of vibrations hold the other atoms still, and so can give a smaller imaginary one. Positions are those of the molecule and the atoms that hold it, with the vacuum along +z."}, "known_errors": ["This method's transition states missed our check against measurements: r²SCAN+rVV10 put 18 of 19, mostly of small molecules on silicon and metals, lower against the gas than experiments do, and was off by 0.38 eV on average (76% of their mean size, or 3.7 decades in a rate at 250 °C), and rev-vdW-DF2 by 0.30 eV (59%). A second check judged r²SCAN+rVV10's mean errors by pass marks that we fixed beforehand. Its measurements are mostly of small molecules, and its desorptions mostly of weakly bound ones, near 200 K. The 55 free-energy barriers to desorption from metals were 22% off, mostly too high, which passes, but is no better than guessing one value for all (rev-vdW-DF2 was 30% off, mostly too low, and misses). Without Au and Ag r²SCAN+rVV10's error is 32%, which would miss. The 31 on bare oxides and graphite were 18% off, which passes (rev-vdW-DF2 was 29% off, and misses). The 20 prefactors of desorption were 1.5 decades off, mostly too high, which only just passes, but is no better than guessing one value for all. The 16 free-energy barriers to a first reaction on metals were 26% off, mostly too low, which misses (rev-vdW-DF2 was 26% off, mostly too low, and misses). The 14 free-energy barriers to a layer's decomposition on metals were 51% off, mostly too high, which misses, and is no better than guessing one value for all (rev-vdW-DF2 was 50% off, and misses). The worst was four times too high, in a perfect layer that left its fragments no free site, and 3 more layers gave no value. The 10 chances that a precursor reacts at a collision were 4.2 decades off, too high in 8, which misses, and is no better than guessing one value for all (rev-vdW-DF2 was 4.0 decades off, too high in 8, and misses). About half of those references are our estimates from the dose that saturates a face, whereas the calculation is for its best site. The 12 chances that H₂ or CH₄ reacts at a collision with a metal were 1.6 decades off, too high in 12, which passes (rev-vdW-DF2 was 1.0 decades off, too high in 10, and passes). The 43 full layers' densities were 27% off, which misses. On metals the outcome was right for 42 of 43 molecules that react on heating, and 18 of 27 that leave whole, which misses. Another 5 of its slowest cases hadn't ended. No rate was checked for a precursor of Mo, Ru or Hf, on a native oxide, or for any precursor on a layer.", "In r²SCAN+rVV10, 39 bound states moved by 0.02 eV on average (1% of the binding), and by 0.2 eV at most. The tops of 34 fastest reactions moved by 0.11 eV (11% of the barrier): four were lower by 0.1 to 0.5 eV, and three were higher, the worst by 0.8 and 1.2 eV. Once a slower reaction's top fell by 0.5 eV, which made it the fastest. Both searches share their potentials and their rules for sites, so they can miss the same path.", "Outside the rates, energies are electronic ones, extrapolated to no smearing, with no zero-point, thermal or entropy terms and no spin–orbit coupling. They hold for this slab and coverage, and the slab's size wasn't varied for this case.", "The face is one ideal slab, without steps, defects or impurities other than any that its description names, and it carries one such molecule in each cell.", "These are calculated steps on ideal slabs, and no forecast of whether or where a film grows, even where the methods agree. A rule that we built on such steps called 22 of 50 published cases of selective deposition rightly (44%), where always saying “no selectivity” gets 25.", "The Ta₂O₅ slab isn't in its lowest form. The values here count from the slab as it was prepared, unless they say otherwise."], "doubts": ["This is one patch of 1.3 nm² of one glass, whose sites differ from each other and from other patches'."], "binding": {"value": {"quantity": "adsorption energy, which is negative where it binds. With its sign turned it's the barrier to desorption, if none lies in the way of adsorption", "eV": {"r²SCAN+rVV10": -0.76, "HSE06-D3(BJ)": -0.84, "optB88-vdW": -0.74, "rev-vdW-DF2": -0.52}, "agreement": "The slab's 4 methods with dispersion agree on the sign, and span 0.32 eV, or 42% of r²SCAN+rVV10's value."}, "relaxed_poses_above_the_lowest_in_r²SCAN+rVV10_eV": "0.00, 0.01, 0.01, 0.03, 0.07, 0.19, 0.22. These are the relaxations' own energies, before any search for a lower magnetic state.", "held_by": "1 bond between its O and the face's Ta", "shortest_distances_Å": {"its O to the face's Ta": 2.48}, "states": {"the surface alone": {"bonded_neighbours_Å": {"Ta60": "O50 1.83, O53 1.94, O78 1.96, O70 1.96, O69 1.98"}, "bader_charges_e": {"Ta60": 2.98}, "gap_eV": {"r²SCAN+rVV10": 3.77, "HSE06-D3(BJ)": 4.87}, "band_edges_from_the_vacuum_eV": {"r²SCAN+rVV10": {"highest_filled": -6.63, "lowest_empty": -2.87}, "HSE06-D3(BJ)": {"highest_filled": -7.41, "lowest_empty": -2.54}}, "dipole_e_Å": 0.37}, "the free molecule": {"bonded_neighbours_Å": {"Ru103": "O107 1.68, O104 1.68, O106 1.68, O105 1.68", "O105": "Ru103 1.68"}, "bader_charges_e": {"Ru103": 2.42, "O105": -0.61}, "homo_lumo_gap_eV": {"r²SCAN+rVV10": 3.5, "HSE06-D3(BJ)": 4.49}}, "the bound molecule": {"bonded_neighbours_Å": {"Ta60": "O50 1.85, O70 1.94, O78 1.96, O53 1.96, O69 1.97, O105 2.48", "Ru103": "O104 1.68, O107 1.68, O106 1.68, O105 1.71", "O105": "Ru103 1.71, Ta60 2.48"}, "bader_charges_e": {"Ta60": 3.01, "Ru103": 2.43, "O105": -0.72, "sum over the atoms from the gas": -0.03}, "gap_eV": {"r²SCAN+rVV10": 1.07, "HSE06-D3(BJ)": 1.98}, "dipole_e_Å": 0.26}}, "vibrations": {"method": "r²SCAN+rVV10, harmonic, with imaginary wavenumbers written as negative", "moving_atoms": "O4Ru", "zero_point_energy_less_the_reactants_eV": 0.02, "wavenumbers_per_cm": [991, 987, 975, 925, 369, 358, 352, 336, 326, 127, 98, 67, 59, 39, 30]}, "positions_Å": "O50 14.89 11.22 12.56; O53 12.31 12.28 13.73; Ta60 14.18 11.84 14.14; O69 15.64 12.26 15.40; O70 14.05 10.10 15.00; O78 14.22 13.75 13.74; Ru103 11.55 11.77 16.77; O104 10.36 12.86 16.30; O105 13.09 12.34 16.31; O106 11.50 11.62 18.45; O107 11.27 10.27 16.08"}, "reactions": [{"sort": "addition of the face's O–H to its oxo ligand", "equation": "O–H* + RuO₄ → O–RuO₃(OH)*", "reacting_bonds": {"where_the_path's_search_began": "at an OH bonded to one Ta, with that group's own hydrogen", "bonds_to_form": ["H99–O107", "Ru103–O82"], "bonds_to_break": ["O82–H99"]}, "outcome": "One saddle was found on the path. Another proposed path has a saddle 0.24 eV lower in r²SCAN+rVV10, but was passed over, as its product was poorer or its other stages higher or not found.", "values": [{"quantity": "barrier, from the bound molecule to the highest saddle", "eV": {"r²SCAN+rVV10": 1.48, "HSE06-D3(BJ)": 1.91, "optB88-vdW": 1.46, "rev-vdW-DF2": 1.39}, "agreement": "The slab's 4 methods with dispersion span 0.52 eV, or 35% of r²SCAN+rVV10's value."}, {"quantity": "energy of the highest saddle, from the reactants apart", "eV": {"r²SCAN+rVV10": 0.72, "HSE06-D3(BJ)": 1.07, "optB88-vdW": 0.73, "rev-vdW-DF2": 0.86}, "agreement": "The slab's 4 methods with dispersion agree on the sign, and span 0.35 eV, or 49% of r²SCAN+rVV10's value."}, {"quantity": "reaction energy with all the products on the surface, from the reactants apart", "eV": {"r²SCAN+rVV10": 0.32, "HSE06-D3(BJ)": 0.64, "optB88-vdW": 0.33, "rev-vdW-DF2": 0.5}, "agreement": "The slab's 4 methods with dispersion agree on the sign, and span 0.32 eV, or 100% of r²SCAN+rVV10's value."}], "notes": ["Where two minima follow each other on the path, the saddle between them wasn't located. They can differ in conformation or in bonding."], "states": [{"state": "the path's start", "is": "a minimum", "energy_eV": -0.56, "lengths_Å": {"H99–O107": 3.68, "Ru103–O82": 3.18, "O82–H99": 0.96}, "bonded_neighbours_Å": {"O82": "H99 0.96, Ta72 1.90", "H99": "O82 0.96", "Ru103": "O107 1.68, O106 1.68, O105 1.68, O104 1.70", "O107": "Ru103 1.68"}, "bader_charges_e": {"O82": -1.19, "H99": 0.62, "Ru103": 2.43, "O107": -0.57, "sum over the atoms from the gas": -0.05}, "gap_eV": {"r²SCAN+rVV10": 0.88, "HSE06-D3(BJ)": 1.77}, "dipole_e_Å": 0.31}, {"state": "intermediate 1", "is": "a minimum", "energy_eV": -0.2, "lengths_Å": {"H99–O107": 2.39, "Ru103–O82": 2.2, "O82–H99": 0.97}, "other_bonds_since_the_reactants": "Ta72–O106 formed"}, {"state": "the saddle", "is": "a saddle", "energy_eV": 0.72, "lengths_Å": {"H99–O107": 1.19, "Ru103–O82": 2.07, "O82–H99": 1.25}, "angles_deg": {"O82–H99–O107": 130, "H99–O82–Ru103": 74}, "imaginary_wavenumber_per_cm": 1400, "bonded_neighbours_Å": {"O82": "H99 1.25, Ta72 2.01, Ru103 2.07", "H99": "O107 1.19, O82 1.25", "Ru103": "O105 1.67, O104 1.69, O106 1.76, O107 1.80, O82 2.07", "O107": "H99 1.19, Ru103 1.80"}, "bader_charges_e": {"O82": -1.07, "H99": 0.63, "Ru103": 2.42, "O107": -0.78, "sum over the atoms from the gas": -0.25}, "gap_eV": {"r²SCAN+rVV10": 0.68, "HSE06-D3(BJ)": 1.54}, "dipole_e_Å": 0.14, "other_bonds_since_the_reactants": "Ta72–O106 formed"}, {"state": "the path's end", "is": "a minimum", "energy_eV": 0.32, "lengths_Å": {"H99–O107": 0.97, "Ru103–O82": 1.98, "O82–H99": 2.03}, "bonded_neighbours_Å": {"O82": "Ta72 1.94, Ru103 1.98", "H99": "O107 0.97", "Ru103": "O105 1.67, O104 1.69, O106 1.74, O107 1.88, O82 1.98", "O107": "H99 0.97, Ru103 1.88"}, "bader_charges_e": {"O82": -1.01, "H99": 0.63, "Ru103": 2.44, "O107": -0.9, "sum over the atoms from the gas": -0.27}, "gap_eV": {"r²SCAN+rVV10": 0.44, "HSE06-D3(BJ)": 1.38}, "dipole_e_Å": 0.14, "other_bonds_since_the_reactants": "Ta72–O106 formed"}], "vibrations_at_its_top": {"method": "r²SCAN+rVV10, harmonic, with imaginary wavenumbers written as negative", "moving_atoms": "HO5Ru", "zero_point_energy_less_the_reactants_eV": -0.04, "wavenumbers_per_cm": [1848, 1100, 985, 936, 826, 798, 698, 534, 480, 411, 382, 350, 339, 312, 176, 137, 118, 91, 41, 39, -1403]}, "positions_Å": {"the saddle": "Ta72 8.01 3.74 15.92; O82 9.26 4.41 17.35; H99 10.06 5.36 17.30; Ru103 8.22 6.08 18.01; O104 7.52 7.55 17.56; O105 8.19 6.00 19.68; O106 6.98 4.92 17.53; O107 9.93 6.50 17.62", "the path's end": "Ta72 8.04 3.74 15.92; O82 9.16 4.44 17.34; H99 10.47 5.98 17.18; Ru103 8.20 6.06 17.96; O104 7.56 7.58 17.54; O105 8.24 6.00 19.63; O106 6.89 5.00 17.52; O107 9.92 6.70 17.55"}}], "rates": {"about": "Rates are by transition-state theory, from each named method's energies on r²SCAN+rVV10's structures, with a value for each temperature. The spread is the range of the methods' logarithms. rev-vdW-DF2 and optB88-vdW are close kin, so their agreement shows little. Gases are ideal, with their translation, rigid rotation, symmetry number and spin. Calculated vibrations are r²SCAN+rVV10's harmonic ones, of the whole molecule and of the surface's light atoms that it engages. A small imaginary one counts as real, and any under 50 cm⁻¹ is raised to that. Every site is taken to cover 0.2 nm², to match the calculated one, to ignore its neighbours and to trap each molecule that strikes it while it's empty. Desorption follows from that by detailed balance. “At once” marks a constant over kT/h, about 10¹³ s⁻¹, where this theory fails and no spread is given. A reaction's rate is how fast an unreacted site is converted for good, if that were its only reaction. A product can fall back until its by-product leaves, or until a further step uses it up, which is assumed to take a second. Only the time that a site spends unreacted is counted, so a rate can exceed that step's. The rate includes the wait for a molecule, so it can't exceed the collisions, and methods that all reach that limit may still differ on the barrier. Tunnelling, other conformers and a weakly bound molecule's free gliding are left out, so the spread isn't the whole error. These are single steps on an ideal face, and not rates of growth.", "celsius": [150, 250, 350, 450], "gas_pressure_Pa": 10, "log10_collisions_with_a_site_per_second": [4.3, 4.3, 4.2, 4.2], "the_whole_molecule": {"vibrations": "calculated", "entropy_of_adsorption_J_per_mol_K_at_250_C_and_1_bar": -146, "desorption": {"log10_prefactor_per_second_at_250_C": 15.7, "arrhenius_activation_energy_eV_at_250_C": {"r²SCAN+rVV10": 0.65, "rev-vdW-DF2": 0.41, "optB88-vdW": 0.63, "HSE06-D3(BJ)": 0.73}, "log10_rate_constant_per_second": {"r²SCAN+rVV10": [8.0, 9.5, 10.4, 11.1], "rev-vdW-DF2": [10.7, 11.7, 12.3, 12.8], "optB88-vdW": [8.2, 9.6, 10.6, 11.3], "HSE06-D3(BJ)": [7.0, 8.7, 9.8, 10.6], "spread": [3.7, 3.0, 2.5, 2.2]}}, "log10_share_of_sites_taken_if_it_did_not_react": {"r²SCAN+rVV10": [-3.7, -5.2, -6.2, -7.0], "rev-vdW-DF2": [-6.4, -7.5, -8.1, -8.6], "optB88-vdW": [-3.9, -5.4, -6.4, -7.1], "HSE06-D3(BJ)": [-2.7, -4.4, -5.6, -6.4], "spread": [3.7, 3.1, 2.5, 2.2]}}, "reactions": [{"equation": "O–H* + RuO₄ → O–RuO₃(OH)*", "note": "By r²SCAN+rVV10 at 150 °C its product mostly falls back, so its rate rests on the assumed further step, and would be higher if that is quicker.", "vibrations": "calculated", "over_its_transition_state_from_the_bound_molecule": {"log10_prefactor_per_second_at_250_C": 11.0, "arrhenius_activation_energy_eV_at_250_C": {"r²SCAN+rVV10": 1.38, "rev-vdW-DF2": 1.28, "optB88-vdW": 1.36, "HSE06-D3(BJ)": 1.81}, "log10_rate_constant_per_second": {"r²SCAN+rVV10": [-5.4, -2.3, -0.1, 1.4], "rev-vdW-DF2": [-4.3, -1.4, 0.6, 2.1], "optB88-vdW": [-5.2, -2.1, 0.0, 1.5], "HSE06-D3(BJ)": [-10.6, -6.4, -3.6, -1.6], "spread": [6.3, 5.0, 4.2, 3.7]}}, "log10_reverse_rate_constant_per_second": {"r²SCAN+rVV10": [9.1, 9.8, 10.3, 10.6], "rev-vdW-DF2": [9.6, 10.2, 10.6, 10.9], "optB88-vdW": [9.2, 9.9, 10.3, 10.7], "HSE06-D3(BJ)": [8.8, 9.5, 10.0, 10.4], "spread": [0.8, 0.7, 0.6, 0.5]}, "log10_rate_of_first_reaching_its_product_per_site_per_second": {"r²SCAN+rVV10": [-9.1, -7.5, -6.4, -5.6], "rev-vdW-DF2": [-10.7, -8.8, -7.5, -6.5], "optB88-vdW": [-9.1, -7.5, -6.4, -5.6], "HSE06-D3(BJ)": [-13.2, -10.8, -9.2, -8.0], "spread": [4.1, 3.3, 2.8, 2.4]}, "log10_rate_per_site_per_second": {"r²SCAN+rVV10": [-18.2, -17.3, -16.7, -16.2], "rev-vdW-DF2": [-20.4, -19.1, -18.1, -17.5], "optB88-vdW": [-18.3, -17.4, -16.7, -16.2], "HSE06-D3(BJ)": [-22.0, -20.4, -19.2, -18.4], "spread": [3.8, 3.1, 2.5, 2.2]}}]}, "run_times": ["placing of the adsorbate's starts, by geometry alone: 2 s on 4 vCPUs (Intel Xeon).", "relaxations with a learned potential, and not DFT, 2 runs (107 atoms): 1 to 40 s each on one shared H100.", "anneals by molecular dynamics, and relaxations with a learned potential, and not DFT, 2 runs (107 atoms): 26 to 51 s each on one shared H100.", "search for poses with the learned potential PET-MAD-S 1.6.0 and D3 (107 atoms): 937 s on 16 vCPUs (AMD EPYC).", "r²SCAN+rVV10 relaxation, with the learned potential PET-MAD choosing the steps, 11 runs (102 to 107 atoms): 42 to 602 s each on 16 vCPUs (AMD EPYC, Intel Xeon).", "r²SCAN+rVV10 single point, with a search for lower electronic states, 9 runs (102 to 107 atoms): 86 to 281 s each on 16 vCPUs (AMD EPYC, Intel Xeon).", "r²SCAN+rVV10 relaxation of a molecule in the DFT code, with the learned potential PET-MAD choosing the steps (5 atoms): 27 s on 8 vCPUs (AMD EPYC).", "r²SCAN+rVV10 single point of a molecule in the DFT code, with a search for lower electronic states (5 atoms): 35 s on 8 vCPUs (AMD EPYC).", "search for the step's paths with the learned potential PET-MAD and D3(BJ) (107 atoms): 7,876 s on 16 vCPUs (AMD EPYC).", "first guesses at the step's saddles with the learned potential PET-MAD and D3(BJ) (107 atoms): 481 s on 16 vCPUs (AMD EPYC).", "searches for saddles and their ends with a learned potential, and not DFT, 3 runs (107 atoms): 23 to 235 s each on one shared H100.", "turning groups about their bonds, with no energies: 2 s on 4 vCPUs (AMD EPYC).", "checks of the proposed structures with the learned potential PET-MAD and D3(BJ) (107 atoms): 299 s on 8 vCPUs (AMD EPYC).", "r²SCAN+rVV10 search for saddles and their ends in the DFT code, with the learned potential PET-MAD choosing the steps (107 atoms): 3,767 s on 16 vCPUs (Intel Xeon).", "rev-vdW-DF2 single point of a molecule in the DFT code, with a search for lower electronic states (5 atoms): 14 s on 8 vCPUs (AMD EPYC).", "optB88-vdW single point of a molecule in the DFT code, with a search for lower electronic states (5 atoms): 13 s on 8 vCPUs (AMD EPYC).", "HSE06-D3(BJ) single point of a molecule in the DFT code, with a search for lower electronic states (5 atoms): 16 s on 8 vCPUs (AMD EPYC).", "rev-vdW-DF2 single point, with a search for lower electronic states, 2 runs (102 to 107 atoms): 47 to 86 s each on 16 vCPUs (AMD EPYC, Intel Xeon).", "optB88-vdW single point, with a search for lower electronic states, 2 runs (102 to 107 atoms): 52 to 80 s each on 16 vCPUs (AMD EPYC).", "HSE06-D3(BJ) single point, with a search for lower electronic states, 2 runs (102 to 107 atoms): 17 to 19 s each on one H200.", "rev-vdW-DF2 single points on 3 structures in the DFT code, with a search for lower electronic states (107 atoms): 399 s on 16 vCPUs (Intel Xeon).", "optB88-vdW single points on 3 structures in the DFT code, with a search for lower electronic states (107 atoms): 237 s on 16 vCPUs (AMD EPYC).", "HSE06-D3(BJ) single points on 3 structures in the DFT code, with a search for lower electronic states (107 atoms): 67 s on one H200.", "r²SCAN+rVV10 force constants by finite differences in the DFT code, 4 runs (102 to 107 atoms): 135 to 583 s each on 16 vCPUs (AMD EPYC, Intel Xeon).", "r²SCAN+rVV10 force constants by finite differences in the DFT code (5 atoms): 96 s on 8 vCPUs (AMD EPYC)."]}